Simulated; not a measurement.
{"series": "Loss of Me from MMe3(SiH3) as a radical, in the gas", "what_changes": "the central atom, M", "about": "These values are gathered from the members' own records, and the series may have further members that aren't given here. A pair of members is compared in the methods that have both. The methods disagree on it if two put it in opposite orders, each by more than any stated margin, and it's otherwise too close to tell if one is within that margin. Signs are counted likewise. A percentage is null where the mean size is within the margin. Agreement between methods doesn't show that they're right.", "quantities": [{"quantity": "the reaction's enthalpy at 298 K, in kJ/mol", "methods_and_checks": ["Single points, in Gaussian bases, on PBE0-D3(BJ) structures, with shared vibrational and spin–orbit terms. CCSD(T) is in a triple-zeta basis, with MP2's correction to quadruple zeta. A member may never have been made. The check that follows covers only the members that are marked as within it. On 36 measured main-group bond enthalpies (nearly all to H, halogens or alkyls, and none of them to Ga or In), ωB97M-V is off by a mean of 10 kJ/mol (3.1%), and passes the marks that were set beforehand."], "members": [{"member": "SiMe3(SiH3)", "note": "It's within the check.", "ωB97M-V": 376.8, "PBE0-D3(BJ)": 356.5, "r²SCAN-D4": 339.6, "ωB97M(2)": 376.3, "CCSD(T)": 367.1}, {"member": "GeMe3(SiH3)", "note": "It's within the check.", "ωB97M-V": 322.6, "PBE0-D3(BJ)": 314.5, "r²SCAN-D4": 297.1, "ωB97M(2)": 329.9, "CCSD(T)": 324.4}, {"member": "SnMe3(SiH3)", "note": "It's within the check.", "ωB97M-V": 285.4, "PBE0-D3(BJ)": 276.2, "r²SCAN-D4": 257.8, "ωB97M(2)": 290.2, "CCSD(T)": 285.1}], "agreement": {"margin": 4.0, "all methods": {"on_each_member's_sign": {"agree": 3, "disagree": 0}, "on_each_pair's_order": {"agree": 3, "disagree": 0}}, "PBE0-D3(BJ) against ωB97M-V": {"on_each_member's_sign": {"agree": 3, "disagree": 0}, "on_each_pair's_order": {"agree": 3, "disagree": 0}, "mean_difference": -12.5, "mean_absolute_difference_as_percent_of_the_mean_size": 3.8, "mean_absolute_difference_in_changes_between_members_as_percent_of_their_mean_size": 13.3}, "r²SCAN-D4 against ωB97M-V": {"on_each_member's_sign": {"agree": 3, "disagree": 0}, "on_each_pair's_order": {"agree": 3, "disagree": 0}, "mean_difference": -30.1, "mean_absolute_difference_as_percent_of_the_mean_size": 9.2, "mean_absolute_difference_in_changes_between_members_as_percent_of_their_mean_size": 12.8}, "ωB97M(2) against ωB97M-V": {"on_each_member's_sign": {"agree": 3, "disagree": 0}, "on_each_pair's_order": {"agree": 3, "disagree": 0}, "mean_difference": 3.87, "mean_absolute_difference_as_percent_of_the_mean_size": 1.3, "mean_absolute_difference_in_changes_between_members_as_percent_of_their_mean_size": 8.5}, "CCSD(T) against ωB97M-V": {"on_each_member's_sign": {"agree": 3, "disagree": 0}, "on_each_pair's_order": {"agree": 3, "disagree": 0}, "mean_difference": -2.73, "mean_absolute_difference_as_percent_of_the_mean_size": 1.2, "mean_absolute_difference_in_changes_between_members_as_percent_of_their_mean_size": 12.6}}}, {"quantity": "the length of the bond that breaks, in Å", "methods_and_checks": ["Relaxed in PBE0-D3(BJ), in the DFT code. On 33 measured gas-phase bond lengths, PBE0-D3(BJ) is off by a mean of 0.009 Å (0.5%), and passes the marks that were set beforehand."], "members": [{"member": "SiMe3(SiH3)", "PBE0-D3(BJ)": 1.878}, {"member": "GeMe3(SiH3)", "PBE0-D3(BJ)": 1.956}, {"member": "SnMe3(SiH3)", "PBE0-D3(BJ)": 2.151}]}]}